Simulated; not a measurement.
{"formula": "Na2Li3FeO4", "space_group": "Pnnm", "property": "electronic permittivity and Born charges", "method": {"name": "HSE06 perturbation theory, with the ions held, on the structure from r²SCAN+U (U = 2.5 eV on Fe), in its magnetic order", "program": "dft", "known_error": "In our tests of HSE06 on 15 magnetic insulators, beside four in which it gave no value or didn't finish, the electronic permittivity was typically 6% from the measured one, and no crystal's mean error was much over 10%, except in two compounds of Eu, whose values were 20 and 51% too high."}, "notes": ["The indices and the reflectance, at normal incidence, hold well below the gap and above the vibrations, and the polarisability is by Clausius and Mossotti's relation. A single permittivity is a mean over directions, and the single index and the reflectance follow from the mean electronic permittivity. The principal indices are listed lowest first, and the birefringence is their spread.", "Tensors have x along a and y in the plane of a and b, and a Born tensor is that of the atom at its site's listed position, with a row for each direction of the field. An element's sites are numbered in the structure's order.", "The structure's stability wasn't tested in HSE06.", "The remaining notes are on the crystal's structure and ground state.", "In our tests on oxides, the gap in r²SCAN with a U missed measured ones by 0.5 eV on average, and was about as often too wide as too narrow.", "r²SCAN+U can choose the wrong magnetic order, or give one to a crystal that really has none."], "values": {"electronic_permittivity": 2.94, "refractive_index": 1.71, "principal_refractive_indices": [1.701, 1.72, 1.723], "birefringence": 0.022, "reflectance_below_the_gap": 0.069, "electronic_polarisability_Å3_per_formula_unit": 10.0, "electronic_permittivity_tensor": [[2.97, 0, 0], [0, 2.89, 0], [0, 0, 2.96]], "born_charges_e": [{"site": "Na1", "mean": 1.04, "tensor": [[1.04, 0.03, 0], [0.13, 1.08, 0], [0, 0, 0.99]]}, {"site": "Na2", "mean": 1.13, "tensor": [[1.17, -0.03, 0], [-0.07, 1.09, 0], [0, 0, 1.13]]}, {"site": "Li1", "mean": 1.02, "tensor": [[0.76, 0.05, 0], [0.07, 1.11, 0], [0, 0, 1.2]]}, {"site": "Li2", "mean": 0.93, "tensor": [[0.96, -0.02, 0.28], [0.13, 0.9, -0.15], [0.11, -0.19, 0.92]]}, {"site": "Fe", "mean": 2.3, "tensor": [[2.42, 0.08, 0], [0.12, 2.06, 0], [0, 0, 2.41]]}, {"site": "O1", "mean": -1.81, "tensor": [[-2.03, 0.48, 0], [0.32, -1.94, 0], [0, 0, -1.47]]}, {"site": "O2", "mean": -1.86, "tensor": [[-2.34, -0.43, 0], [-0.27, -1.71, 0], [0, 0, -1.52]]}, {"site": "O3", "mean": -1.84, "tensor": [[-1.47, -0.03, 0.07], [-0.12, -1.75, 0.57], [0.07, 0.56, -2.29]]}]}, "structure": {"cell": {"a": 7.901, "b": 8.243, "c": 6.555}, "sites": [["Na", "4e", 0, 0, 0.2395], ["Na", "4g", 0.2572, 0.2492, 0], ["Li", "4g", 0.2673, 0.9144, 0], ["Li", "8h", 0.0136, 0.3521, 0.2574], ["Fe", "4g", 0.2262, 0.6217, 0], ["O", "4g", 0.0477, 0.7771, 0], ["O", "4g", 0.4409, 0.7247, 0], ["O", "8h", 0.1962, 0.5093, 0.2458]], "relaxed_in": "r²SCAN+U (U = 2.5 eV on Fe)", "starting_structure": "a calculated one from the Materials Project"}, "ground_state": {"method": "r²SCAN+U", "program": "dft", "energy_above_hull_meV_per_atom": 0, "magnetic_order": "antiferromagnetic"}, "run_times": {"this_property": ["HSE06 single point (40 atoms, 8 k-points, spin-polarised): 68 s on 16 vCPUs (Intel Xeon).", "HSE06 DFPT permittivity and Born charges with their ground state (40 atoms, 8 k-points, further k-points of its own for the field's response, spin-polarised): 7.2 min on 32 vCPUs (Intel Xeon).", "Together these used 4.1 vCPU-hours."]}}